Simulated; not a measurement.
{"material": "Sb on BP(110)", "family": "semiconductors under one contact", "design": {"semiconductor": "BP", "face": "(110)", "contact": "Sb"}, "name": "Sb on BP(110)", "semiconductor": "BP", "semiconductor_face": "(110)", "contact": "Sb", "contact_structure": "arsenic type", "contact_space_group": "R-3m", "spin": "none, so any magnetic order is left out", "terminating_element": null, "segregated_element": null, "method": "Periodic cells of alternating semiconductor and contact, each with two interfaces and its own orientation of the contact, which takes the strain. The learned potential PET-MAD chose each cell's endings and arrangement. Our DFT code then relaxed all but the semiconductor's middle in r²SCAN (PAW, 480 eV). A barrier joins r²SCAN's Fermi level to the bulk's HSE06 band edges through the electrostatic potential in that middle, with spin–orbit coupling in the valence edge. It and the interface energy are means of the cell's two interfaces. The interface energy is against the bulk semiconductor and the strained contact, whose strain energy is the learned potential's, at the chemical potentials given, which are in the middle of any range that is left free, and against the pure element for any added atoms. That with no reservoir has each cell at the potentials that favour it least, of those that the two crystals allow. A relaxation has settled once its forces are under 0.12 eV/Å and the next step promises under 0.03 eV, or once they are under 0.35 eV/Å and two steps have gained under 0.03 eV.", "check_against_measurements": {"summary": "The calculated electron barriers were compared with 84 published values, for cleanly laid metals and a few silicides on 16 semiconductors, and their difference between two semiconductors under one contact was 0.42 eV off (root mean square), or 0.38 eV without two partly finished cases. Diamond, SiC, GaN and ZnO were then set aside, as their barriers had been 0.6 to 1.2 eV off in separate checks of changing the contact, and on the other eleven it was 0.30 eV off, against 0.58 eV for predicting none, with barriers that were 0.16 eV too low on average, and nearly 0.4 eV on ZnS, ZnTe and CdTe. The difference between two contacts on one III–V crystal was worse than predicting none, and so was that between two nitrides or other such compounds on Si or Ge. On Ge, counting a later comparison, six of the seven contacts that were calculated under 0.35 eV measure 0.49 to 0.60. The ordered alloys, InAs, GaSb, AlSb, AlP, BP, BAs, BeTe, CdSe, the polar faces of CdS, compound contacts on any of these but Si and Ge, hole barriers, interface energies and the effect of changing the face are unchecked.", "properties": {"electron barrier": {"bar": "missed, with an error in a change of 0.42 eV, against a bar of 0.40 and 1.50 for predicting no change, once two partly finished cases are counted", "least_change_taken_as_resolved": "0.45 eV"}}, "failed": {"a barrier's change between two contacts on one III–V crystal": "an error in a change of 0.22 eV, against a bar of 0.40 and 0.17 for predicting no change", "a barrier's change between two nitrides or other such compounds on Si or Ge": "an error in a change of 0.36 eV, against a bar of 0.40 and 0.26 for predicting no change"}}, "notes": ["every interface is clean and at 0 K; the search lets the outer 3 to 4 Å of each crystal mix, which for a reactive metal can take up most or all of the contact, as that may be only 11 Å thick", "the search is short and can miss the lowest arrangement, and the barriers have no image lowering or band bending", "the k-mesh is shifted to leave out the zone's centre, so states at a band's very edge aren't sampled; a negative barrier means that the Fermi level lies in the band, and its size is rough", "VASP supplied the band edges' small steps from the k-mesh to the true extrema, and the spin–orbit shift"], "electron_barrier_eV": 1.35, "hole_barrier_eV": 0.6, "hse06_band_gap_eV": 1.95, "interface_energy_J_per_m2": 1.56, "interface_energy_with_no_reservoir_J_per_m2": 1.65, "values_are": "means over the cells", "cells_without_a_result": 0, "barrier_standard_error_eV": 0.11, "barrier_standard_error_is": "from these cells' scatter", "chemical_potentials_against_the_elements_eV": {"B": -0.48, "P": -0.48, "Sb": 0.0}, "cells": [{"contact_face": "(11-20)", "contact_strains_percent": [4.4, -4.2], "area_angstrom2": 58.1, "formula": "B46P48Sb28", "electron_barrier_eV": 1.13, "hole_barrier_eV": 0.82, "interface_energy_J_per_m2": 1.39, "k_mesh": [4, 4, 1], "largest_force_eV_per_angstrom": 0.072, "relaxation_settled": true, "thickest_mixed_layer_angstrom": 0.0, "contact_atoms": 28, "contact_atoms_over_3.6_angstrom_from_the_semiconductors": 20, "structure_from_the_learned_potential": {"lattice_angstrom": [[6.409, 4.532, 0.0], [-6.409, 4.532, 0.0], [1.559, 2.238, 34.36]], "species": ["Sb", "Sb", "Sb", "Sb", "Sb", "Sb", "Sb", "Sb", "P", "P", "B", "P", "P", "B", "B", "P", "B", "B", "B", "B", "P", "P", "P", "B", "P", "B", "P", "B", "P", "B", "P", "B", "P", "B", "P", "B", "P", "B", "P", "B", "P", "B", "P", "B", "P", "B", "P", "B", "P", "B", "P", "B", "P", "B", "P", "B", "P", "B", "P", "B", "P", "B", "P", "B", "P", "B", "P", "B", "P", "B", "P", "B", "P", "B", "P", "B", "P", "B", "P", "B", "P", "B", "P", "B", "P", "B", "P", "P", "P", "P", "B", "B", "B", "B", "P", "B", "B", "P", "P", "B", "P", "P", "Sb", "Sb", "Sb", "Sb", "Sb", "Sb", "Sb", "Sb", "Sb", "Sb", "Sb", "Sb", "Sb", "Sb", "Sb", "Sb", "Sb", "Sb", "Sb", "Sb"], "cartesian_positions_angstrom": [[-1.47, 7.732, -12.905], [1.38, 7.63, -12.962], [1.411, 3.128, -12.95], [-1.466, 3.246, -12.912], [-1.586, 1.275, -10.88], [1.916, 5.274, -10.575], [-4.918, 5.18, -10.489], [-1.594, 6.562, -9.723], [2.95, 3.522, -8.917], [0.275, 8.05, -8.907], [-1.592, 2.393, -8.848], [0.007, 3.451, -8.861], [-3.21, 3.444, -8.824], [1.51, 2.255, -8.752], [1.707, 6.777, -8.744], [-1.605, 1.148, -7.291], [0.014, 4.525, -7.215], [3.207, 4.533, -7.224], [0.006, 0.009, -7.223], [-3.212, 4.539, -7.201], [-1.594, 5.64, -7.207], [1.606, 5.663, -7.183], [1.604, 1.146, -7.18], [1.604, 6.806, -5.597], [-0.001, 3.399, -5.608], [-1.6, 6.808, -5.622], [-3.199, 3.398, -5.606], [-1.599, 2.255, -5.632], [3.211, 3.401, -5.619], [1.603, 2.276, -5.592], [-0.003, 7.934, -5.62], [-3.205, 4.532, -4.006], [1.602, 5.665, -4.006], [0.0, 0.0, -4.006], [-1.602, 5.665, -4.006], [0.0, 4.532, -4.006], [-1.602, 1.133, -4.006], [3.205, 4.532, -4.006], [1.602, 1.133, -4.006], [-1.602, 6.798, -2.403], [-3.205, 3.399, -2.403], [1.602, 2.266, -2.403], [0.0, 7.931, -2.403], [1.602, 6.798, -2.403], [0.0, 3.399, -2.403], [-1.602, 2.266, -2.403], [3.205, 3.399, -2.403], [-6.409, 4.532, -0.801], [-1.602, 5.665, -0.801], [3.205, 4.532, -0.801], [1.602, 1.133, -0.801], [-3.205, 4.532, -0.801], [1.602, 5.665, -0.801], [0.0, 4.532, -0.801], [-1.602, 1.133, -0.801], [1.602, 2.266, 0.801], [0.0, 7.931, 0.801], [-1.602, 2.266, 0.801], [3.205, 3.399, 0.801], [-1.602, 6.798, 0.801], [-3.205, 3.399, 0.801], [1.602, 6.798, 0.801], [0.0, 3.399, 0.801], [3.205, 4.532, 2.403], [1.602, 1.133, 2.403], [0.0, 4.532, 2.403], [-1.602, 1.133, 2.403], [0.0, 0.0, 2.403], [-1.602, 5.665, 2.403], [-3.205, 4.532, 2.403], [1.602, 5.665, 2.403], [-1.602, 2.266, 4.006], [3.205, 3.399, 4.006], [1.602, 6.798, 4.006], [0.0, 3.399, 4.006], [1.602, 2.266, 4.006], [0.0, 7.931, 4.006], [-1.602, 6.798, 4.006], [-3.205, 3.399, 4.006], [-0.004, 4.519, 5.632], [-1.598, 1.132, 5.618], [-3.208, 4.535, 5.598], [1.597, 5.661, 5.608], [3.202, 4.541, 5.591], [1.596, 1.134, 5.62], [0.0, 0.006, 5.624], [-1.604, 5.661, 5.605], [-3.208, 3.39, 7.182], [3.198, 3.409, 7.178], [-0.0, 7.898, 7.209], [1.6, 2.274, 7.221], [-1.62, 6.801, 7.199], [-1.607, 2.265, 7.221], [1.609, 6.784, 7.215], [-0.01, 3.414, 7.292], [-3.114, 4.501, 8.744], [3.102, 4.514, 8.752], [-1.625, 5.703, 8.82], [1.599, 5.71, 8.862], [-0.003, 4.657, 8.852], [-4.542, 5.78, 8.906], [4.541, 5.783, 8.911], [-0.001, 8.826, 9.715], [3.111, 2.894, 10.483], [-2.899, 2.992, 10.57], [0.003, 3.532, 10.881], [0.103, 5.486, 12.931], [2.978, 5.371, 12.976], [-3.461, 5.345, 12.99], [0.097, 0.912, 12.933], [-0.236, 7.93, 15.11], [-0.226, 3.325, 14.876], [3.262, 3.148, 15.016], [-3.144, 3.104, 14.938], [-3.49, 5.438, 17.196], [2.886, 5.392, 17.199], [0.048, 0.873, 17.193], [0.054, 5.418, 17.196], [-0.239, 7.922, 19.263], [-0.229, 3.332, 19.495], [3.26, 3.141, 19.352], [-3.147, 3.102, 19.428]]}, "structure_relaxed_in_r2scan": {"lattice_angstrom": [[6.409, 4.532, 0.0], [-6.409, 4.532, 0.0], [1.566, 2.285, 34.564]], "species": ["Sb", "Sb", "Sb", "Sb", "Sb", "Sb", "Sb", "Sb", "P", "P", "B", "P", "P", "B", "B", "P", "B", "B", "B", "B", "P", "P", "P", "B", "P", "B", "P", "B", "P", "B", "P", "B", "P", "B", "P", "B", "P", "B", "P", "B", "P", "B", "P", "B", "P", "B", "P", "B", "P", "B", "P", "B", "P", "B", "P", "B", "P", "B", "P", "B", "P", "B", "P", "B", "P", "B", "P", "B", "P", "B", "P", "B", "P", "B", "P", "B", "P", "B", "P", "B", "P", "B", "P", "B", "P", "B", "P", "P", "P", "P", "B", "B", "B", "B", "P", "B", "B", "P", "P", "B", "P", "P", "Sb", "Sb", "Sb", "Sb", "Sb", "Sb", "Sb", "Sb", "Sb", "Sb", "Sb", "Sb", "Sb", "Sb", "Sb", "Sb", "Sb", "Sb", "Sb", "Sb"], "cartesian_positions_angstrom": [[-1.474, 7.632, -13.1], [1.344, 7.586, -13.165], [1.419, 3.06, -13.094], [-1.44, 3.187, -12.981], [-1.598, 1.281, -10.86], [1.883, 5.236, -10.519], [-5.034, 5.188, -10.5], [-1.594, 6.563, -9.662], [2.937, 3.508, -8.898], [0.272, 8.035, -8.884], [-1.597, 2.408, -8.852], [0.007, 3.464, -8.84], [-3.21, 3.465, -8.827], [1.494, 2.241, -8.754], [1.717, 6.775, -8.746], [-1.604, 1.156, -7.293], [0.019, 4.528, -7.194], [3.201, 4.535, -7.224], [0.006, 0.006, -7.22], [-3.219, 4.534, -7.188], [-1.6, 5.623, -7.186], [1.608, 5.672, -7.172], [1.601, 1.143, -7.173], [1.604, 6.808, -5.591], [-0.002, 3.397, -5.602], [-1.601, 6.81, -5.622], [-3.201, 3.395, -5.6], [-1.601, 2.254, -5.63], [3.21, 3.402, -5.618], [1.601, 2.277, -5.59], [-0.004, 7.935, -5.616], [-3.205, 4.532, -4.006], [1.602, 5.665, -4.006], [0.0, 0.0, -4.006], [-1.602, 5.665, -4.006], [0.0, 4.532, -4.006], [-1.602, 1.133, -4.006], [3.205, 4.532, -4.006], [1.602, 1.133, -4.006], [-1.602, 6.798, -2.403], [-3.205, 3.399, -2.403], [1.602, 2.266, -2.403], [0.0, 7.931, -2.403], [1.602, 6.798, -2.403], [0.0, 3.399, -2.403], [-1.602, 2.266, -2.403], [3.205, 3.399, -2.403], [-6.409, 4.532, -0.801], [-1.602, 5.665, -0.801], [3.205, 4.532, -0.801], [1.602, 1.133, -0.801], [-3.205, 4.532, -0.801], [1.602, 5.665, -0.801], [0.0, 4.532, -0.801], [-1.602, 1.133, -0.801], [1.602, 2.266, 0.801], [0.0, 7.931, 0.801], [-1.602, 2.266, 0.801], [3.205, 3.399, 0.801], [-1.602, 6.798, 0.801], [-3.205, 3.399, 0.801], [1.602, 6.798, 0.801], [0.0, 3.399, 0.801], [3.205, 4.532, 2.403], [1.602, 1.133, 2.403], [0.0, 4.532, 2.403], [-1.602, 1.133, 2.403], [0.0, 0.0, 2.403], [-1.602, 5.665, 2.403], [-3.205, 4.532, 2.403], [1.602, 5.665, 2.403], [-1.602, 2.266, 4.006], [3.205, 3.399, 4.006], [1.602, 6.798, 4.006], [0.0, 3.399, 4.006], [1.602, 2.266, 4.006], [0.0, 7.931, 4.006], [-1.602, 6.798, 4.006], [-3.205, 3.399, 4.006], [0.0, 4.52, 5.628], [-1.598, 1.135, 5.617], [-3.202, 4.542, 5.59], [1.6, 5.662, 5.6], [3.202, 4.543, 5.589], [1.598, 1.136, 5.614], [0.001, 0.012, 5.62], [-1.599, 5.661, 5.599], [-3.201, 3.405, 7.17], [3.201, 3.409, 7.171], [0.001, 7.889, 7.183], [1.606, 2.27, 7.218], [-1.618, 6.8, 7.186], [-1.607, 2.269, 7.222], [1.619, 6.793, 7.192], [-0.003, 3.422, 7.289], [-3.094, 4.511, 8.741], [3.095, 4.509, 8.75], [-1.61, 5.73, 8.823], [1.605, 5.729, 8.837], [0.001, 4.674, 8.843], [-4.539, 5.77, 8.882], [4.537, 5.775, 8.896], [0.004, 8.827, 9.66], [2.976, 2.926, 10.495], [-2.926, 2.976, 10.516], [-0.002, 3.548, 10.848], [0.129, 5.473, 12.944], [2.987, 5.341, 13.054], [-3.5, 5.329, 13.119], [0.09, 0.85, 13.058], [-0.208, 7.899, 15.182], [-0.188, 3.299, 14.915], [3.234, 3.126, 15.105], [-3.155, 3.062, 15.029], [-3.452, 5.413, 17.257], [2.841, 5.346, 17.255], [0.087, 0.859, 17.256], [0.042, 5.324, 17.258], [-0.215, 7.906, 19.338], [-0.191, 3.3, 19.608], [3.228, 3.133, 19.417], [-3.159, 3.064, 19.495]]}}, {"contact_face": "(11-23)", "contact_strains_percent": [4.4, 4.4], "area_angstrom2": 72.6, "formula": "B60P60Sb25", "electron_barrier_eV": 1.43, "hole_barrier_eV": 0.52, "interface_energy_J_per_m2": 1.48, "rough_electron_barriers_at_the_semiconductors_upper_and_lower_faces_from_the_field_in_its_middle_eV": [1.48, 1.38], "k_mesh": [4, 4, 1], "largest_force_eV_per_angstrom": 0.087, "relaxation_settled": true, "thickest_mixed_layer_angstrom": 0.0, "contact_atoms": 25, "contact_atoms_over_3.6_angstrom_from_the_semiconductors": 15, "structure_from_the_learned_potential": {"lattice_angstrom": [[-6.409, 4.532, 0.0], [-3.205, -9.064, 0.0], [-2.206, 0.196, 31.278]], "species": ["Sb", "Sb", "Sb", "Sb", "Sb", "Sb", "P", "B", "B", "P", "B", "P", "P", "B", "P", "B", "P", "B", "P", "B", "P", "B", "P", "P", "B", "B", "B", "P", "B", "P", "B", "P", "B", "P", "B", "P", "B", "P", "B", "P", "B", "P", "B", "P", "B", "P", "B", "P", "B", "P", "B", "P", "B", "P", "B", "P", "B", "P", "B", "P", "B", "P", "B", "P", "B", "P", "B", "P", "B", "P", "B", "P", "B", "P", "B", "P", "B", "P", "B", "P", "B", "P", "B", "P", "B", "P", "B", "P", "B", "P", "B", "P", "B", "P", "B", "P", "B", "P", "B", "P", "B", "P", "B", "P", "B", "P", "P", "B", "P", "B", "B", "B", "P", "P", "B", "P", "B", "B", "P", "P", "B", "P", "P", "P", "B", "B", "Sb", "Sb", "Sb", "Sb", "Sb", "Sb", "Sb", "Sb", "Sb", "Sb", "Sb", "Sb", "Sb", "Sb", "Sb", "Sb", "Sb", "Sb", "Sb"], "cartesian_positions_angstrom": [[-7.973, -5.764, -12.249], [-6.782, -0.794, -11.551], [-1.663, -2.803, -11.137], [-9.113, -3.759, -10.568], [-4.235, -3.967, -10.531], [-3.267, 1.217, -10.324], [-6.406, -1.299, -8.988], [-1.558, -2.155, -8.895], [-8.092, -2.33, -8.863], [-6.307, 3.416, -8.829], [-4.727, -2.324, -8.847], [-3.197, -1.085, -8.823], [-3.297, -5.704, -8.808], [-4.681, 2.32, -8.746], [-6.387, -5.526, -8.758], [-4.92, -6.754, -8.668], [-1.586, -3.397, -7.331], [-6.402, -0.025, -7.34], [-8.032, -3.374, -7.203], [-3.21, -4.528, -7.22], [-4.797, 1.118, -7.232], [-9.592, -4.546, -7.19], [-4.785, -3.372, -7.194], [-1.608, 1.096, -7.188], [-3.209, -0.019, -7.176], [-6.403, -4.453, -7.155], [-4.8, -2.251, -5.599], [-6.413, -5.656, -5.605], [-4.813, 2.253, -5.611], [-6.408, -1.12, -5.653], [-1.594, -2.29, -5.643], [-3.198, -5.651, -5.608], [-4.802, -6.792, -5.604], [-3.197, -1.146, -5.597], [-8.014, -2.246, -5.606], [-6.408, 3.384, -5.603], [-3.205, 0.0, -4.006], [-4.807, -3.399, -4.006], [-6.409, -4.532, -4.006], [-4.807, 1.133, -4.006], [0.0, 0.0, -4.006], [-1.602, -3.399, -4.006], [-3.205, -4.532, -4.006], [-1.602, 1.133, -4.006], [-6.409, 0.0, -4.006], [-8.012, -3.399, -4.006], [-4.807, -6.798, -2.403], [-3.205, -1.133, -2.403], [-4.807, -2.266, -2.403], [-6.409, -5.665, -2.403], [-8.012, -2.266, -2.403], [-6.409, 3.399, -2.403], [-1.602, -2.266, -2.403], [-3.205, -5.665, -2.403], [-4.807, 2.266, -2.403], [-6.409, -1.133, -2.403], [-3.205, -4.532, -0.801], [-1.602, 1.133, -0.801], [-3.205, 0.0, -0.801], [-4.807, -3.399, -0.801], [-6.409, 0.0, -0.801], [-8.012, -3.399, -0.801], [0.0, 0.0, -0.801], [-1.602, -3.399, -0.801], [-6.409, -4.532, -0.801], [-4.807, 1.133, -0.801], [-1.602, -2.266, 0.801], [-3.205, -5.665, 0.801], [-4.807, -6.798, 0.801], [-3.205, -1.133, 0.801], [-4.807, 2.266, 0.801], [-6.409, -1.133, 0.801], [-8.012, -2.266, 0.801], [-6.409, 3.399, 0.801], [-4.807, -2.266, 0.801], [-6.409, -5.665, 0.801], [0.0, 0.0, 2.403], [-1.602, -3.399, 2.403], [-3.205, -4.532, 2.403], [-1.602, 1.133, 2.403], [-6.409, -4.532, 2.403], [-4.807, 1.133, 2.403], [-6.409, 0.0, 2.403], [-8.012, -3.399, 2.403], [-3.205, 0.0, 2.403], [-4.807, -3.399, 2.403], [-8.012, -2.266, 4.006], [-6.409, 3.399, 4.006], [-1.602, -2.266, 4.006], [-3.205, -5.665, 4.006], [-4.807, -2.266, 4.006], [-6.409, -5.665, 4.006], [-4.807, 2.266, 4.006], [-6.409, -1.133, 4.006], [-4.807, -6.798, 4.006], [-3.205, -1.133, 4.006], [-6.408, 0.003, 5.607], [-8.01, -3.394, 5.613], [0.006, -0.005, 5.648], [-1.589, -3.396, 5.606], [-3.216, 0.001, 5.599], [-4.82, -3.404, 5.612], [-6.421, -4.536, 5.595], [-4.822, 1.14, 5.618], [-3.203, -4.532, 5.625], [-1.601, 1.12, 5.601], [-6.421, -5.688, 7.174], [-4.824, -6.798, 7.172], [-3.216, -1.176, 7.168], [-1.594, -2.257, 7.202], [-7.992, -2.262, 7.217], [-4.833, -2.283, 7.225], [-6.412, -1.098, 7.234], [-3.21, -5.686, 7.239], [-4.814, 2.24, 7.257], [-6.404, 3.441, 7.338], [-3.17, -0.064, 8.713], [-6.389, -4.606, 8.757], [-4.896, -7.879, 8.798], [-1.669, -3.394, 8.794], [-3.242, -4.502, 8.787], [-4.842, -3.419, 8.844], [-7.908, -3.382, 8.845], [-4.749, 1.064, 8.887], [-6.455, 0.003, 8.907], [-3.212, -8.886, 8.998], [-6.383, -6.361, 10.428], [-2.668, -1.648, 10.437], [-6.77, -1.739, 10.559], [-3.134, -5.552, 10.88], [-6.462, 3.738, 11.154], [-4.491, -7.794, 12.798], [-3.046, -3.463, 12.818], [-3.731, -0.129, 13.744], [-5.541, -4.582, 13.744], [-6.756, -2.031, 14.483], [-5.069, 2.31, 14.678], [-2.889, -7.794, 15.313], [-1.3, -3.428, 15.536], [-4.346, -5.399, 16.272], [-2.737, -0.977, 16.364], [-3.636, 2.383, 17.206], [-5.394, -2.152, 17.064], [-8.017, -4.13, 17.966], [-6.596, 0.283, 18.194]]}, "structure_relaxed_in_r2scan": {"lattice_angstrom": [[-6.409, 4.532, 0.0], [-3.205, -9.064, 0.0], [-2.225, 0.143, 31.26]], "species": ["Sb", "Sb", "Sb", "Sb", "Sb", "Sb", "P", "B", "B", "P", "B", "P", "P", "B", "P", "B", "P", "B", "P", "B", "P", "B", "P", "P", "B", "B", "B", "P", "B", "P", "B", "P", "B", "P", "B", "P", "B", "P", "B", "P", "B", "P", "B", "P", "B", "P", "B", "P", "B", "P", "B", "P", "B", "P", "B", "P", "B", "P", "B", "P", "B", "P", "B", "P", "B", "P", "B", "P", "B", "P", "B", "P", "B", "P", "B", "P", "B", "P", "B", "P", "B", "P", "B", "P", "B", "P", "B", "P", "B", "P", "B", "P", "B", "P", "B", "P", "B", "P", "B", "P", "B", "P", "B", "P", "B", "P", "P", "B", "P", "B", "B", "B", "P", "P", "B", "P", "B", "B", "P", "P", "B", "P", "P", "P", "B", "B", "Sb", "Sb", "Sb", "Sb", "Sb", "Sb", "Sb", "Sb", "Sb", "Sb", "Sb", "Sb", "Sb", "Sb", "Sb", "Sb", "Sb", "Sb", "Sb"], "cartesian_positions_angstrom": [[-7.949, -5.704, -12.228], [-6.776, -0.8, -11.529], [-1.682, -2.836, -11.109], [-9.129, -3.746, -10.56], [-4.264, -3.968, -10.485], [-3.278, 1.166, -10.287], [-6.405, -1.309, -8.98], [-1.556, -2.154, -8.887], [-8.093, -2.332, -8.873], [-6.315, 3.411, -8.817], [-4.733, -2.321, -8.844], [-3.196, -1.088, -8.803], [-3.303, -5.715, -8.794], [-4.687, 2.321, -8.742], [-6.381, -5.536, -8.747], [-4.928, -6.769, -8.675], [-1.59, -3.396, -7.32], [-6.404, -0.024, -7.34], [-8.038, -3.375, -7.199], [-3.213, -4.531, -7.218], [-4.798, 1.124, -7.228], [-9.597, -4.548, -7.192], [-4.786, -3.375, -7.187], [-1.613, 1.094, -7.186], [-3.212, -0.02, -7.162], [-6.407, -4.45, -7.151], [-4.8, -2.248, -5.597], [-6.41, -5.66, -5.606], [-4.813, 2.255, -5.607], [-6.411, -1.123, -5.653], [-1.591, -2.291, -5.642], [-3.201, -5.652, -5.606], [-4.802, -6.793, -5.606], [-3.194, -1.148, -5.591], [-8.016, -2.245, -5.606], [-6.407, 3.386, -5.605], [-3.205, 0.0, -4.006], [-4.807, -3.399, -4.006], [-6.409, -4.532, -4.006], [-4.807, 1.133, -4.006], [0.0, 0.0, -4.006], [-1.602, -3.399, -4.006], [-3.205, -4.532, -4.006], [-1.602, 1.133, -4.006], [-6.409, 0.0, -4.006], [-8.012, -3.399, -4.006], [-4.807, -6.798, -2.403], [-3.205, -1.133, -2.403], [-4.807, -2.266, -2.403], [-6.409, -5.665, -2.403], [-8.012, -2.266, -2.403], [-6.409, 3.399, -2.403], [-1.602, -2.266, -2.403], [-3.205, -5.665, -2.403], [-4.807, 2.266, -2.403], [-6.409, -1.133, -2.403], [-3.205, -4.532, -0.801], [-1.602, 1.133, -0.801], [-3.205, 0.0, -0.801], [-4.807, -3.399, -0.801], [-6.409, 0.0, -0.801], [-8.012, -3.399, -0.801], [0.0, 0.0, -0.801], [-1.602, -3.399, -0.801], [-6.409, -4.532, -0.801], [-4.807, 1.133, -0.801], [-1.602, -2.266, 0.801], [-3.205, -5.665, 0.801], [-4.807, -6.798, 0.801], [-3.205, -1.133, 0.801], [-4.807, 2.266, 0.801], [-6.409, -1.133, 0.801], [-8.012, -2.266, 0.801], [-6.409, 3.399, 0.801], [-4.807, -2.266, 0.801], [-6.409, -5.665, 0.801], [0.0, 0.0, 2.403], [-1.602, -3.399, 2.403], [-3.205, -4.532, 2.403], [-1.602, 1.133, 2.403], [-6.409, -4.532, 2.403], [-4.807, 1.133, 2.403], [-6.409, 0.0, 2.403], [-8.012, -3.399, 2.403], [-3.205, 0.0, 2.403], [-4.807, -3.399, 2.403], [-8.012, -2.266, 4.006], [-6.409, 3.399, 4.006], [-1.602, -2.266, 4.006], [-3.205, -5.665, 4.006], [-4.807, -2.266, 4.006], [-6.409, -5.665, 4.006], [-4.807, 2.266, 4.006], [-6.409, -1.133, 4.006], [-4.807, -6.798, 4.006], [-3.205, -1.133, 4.006], [-6.408, 0.008, 5.607], [-8.005, -3.392, 5.61], [0.011, -0.0, 5.647], [-1.589, -3.392, 5.606], [-3.213, 0.004, 5.594], [-4.82, -3.398, 5.613], [-6.418, -4.533, 5.588], [-4.82, 1.143, 5.617], [-3.203, -4.528, 5.625], [-1.598, 1.121, 5.6], [-6.416, -5.684, 7.168], [-4.818, -6.797, 7.17], [-3.213, -1.169, 7.16], [-1.59, -2.247, 7.202], [-7.984, -2.257, 7.214], [-4.831, -2.274, 7.215], [-6.408, -1.088, 7.232], [-3.205, -5.686, 7.231], [-4.811, 2.246, 7.254], [-6.4, 3.446, 7.328], [-3.175, -0.054, 8.711], [-6.379, -4.597, 8.754], [-4.893, -7.879, 8.79], [-1.676, -3.385, 8.784], [-3.236, -4.5, 8.772], [-4.831, -3.402, 8.839], [-7.898, -3.377, 8.834], [-4.748, 1.081, 8.883], [-6.456, 0.024, 8.915], [-3.203, -8.875, 8.998], [-6.339, -6.313, 10.403], [-2.713, -1.632, 10.416], [-6.79, -1.692, 10.544], [-3.152, -5.548, 10.851], [-6.477, 3.688, 11.119], [-4.508, -7.849, 12.821], [-3.004, -3.464, 12.855], [-3.715, -0.166, 13.786], [-5.525, -4.572, 13.751], [-6.762, -2.037, 14.52], [-5.084, 2.268, 14.687], [-2.898, -7.806, 15.309], [-1.278, -3.453, 15.569], [-4.369, -5.434, 16.276], [-2.76, -1.041, 16.42], [-3.638, 2.385, 17.217], [-5.42, -2.196, 17.098], [-8.03, -4.148, 18.003], [-6.583, 0.264, 18.273]]}}, {"contact_face": "(01-12)", "contact_strains_percent": [2.6, -5.6], "area_angstrom2": 58.1, "formula": "B50P52Sb32", "electron_barrier_eV": 1.49, "hole_barrier_eV": 0.45, "interface_energy_J_per_m2": 1.8, "k_mesh": [4, 4, 1], "largest_force_eV_per_angstrom": 0.098, "relaxation_settled": true, "thickest_mixed_layer_angstrom": 0.0, "contact_atoms": 32, "contact_atoms_over_3.6_angstrom_from_the_semiconductors": 25, "structure_from_the_learned_potential": {"lattice_angstrom": [[-6.409, 0.0, 0.0], [-3.205, -9.064, 0.0], [2.948, 3.178, 38.62]], "species": ["Sb", "Sb", "Sb", "Sb", "Sb", "Sb", "Sb", "P", "P", "B", "B", "P", "B", "B", "P", "B", "P", "P", "B", "P", "P", "B", "B", "B", "P", "B", "P", "B", "P", "B", "P", "B", "P", "B", "P", "B", "P", "B", "P", "B", "P", "B", "P", "B", "P", "B", "P", "B", "P", "B", "P", "B", "P", "B", "P", "B", "P", "B", "P", "B", "P", "B", "P", "B", "P", "B", "P", "B", "P", "B", "P", "B", "P", "B", "P", "B", "P", "B", "P", "B", "P", "B", "P", "B", "P", "B", "P", "B", "P", "B", "P", "B", "P", "P", "B", "P", "B", "P", "P", "B", "B", "B", "P", "P", "P", "B", "B", "P", "P", "Sb", "Sb", "Sb", "Sb", "Sb", "Sb", "Sb", "Sb", "Sb", "Sb", "Sb", "Sb", "Sb", "Sb", "Sb", "Sb", "Sb", "Sb", "Sb", "Sb", "Sb", "Sb", "Sb", "Sb", "Sb"], "cartesian_positions_angstrom": [[-8.098, -5.749, -12.467], [-4.556, -5.798, -12.536], [-1.381, -0.901, -12.436], [-4.945, -0.935, -12.431], [-4.629, -3.332, -10.841], [-1.756, -3.286, -10.853], [-6.434, -7.982, -10.286], [-3.202, -5.787, -8.96], [-6.401, -1.042, -8.907], [-1.57, -2.163, -8.783], [-4.826, -2.166, -8.78], [-3.201, -1.074, -8.78], [-4.888, -6.772, -8.749], [-7.922, -6.781, -8.754], [-6.405, -5.582, -8.79], [-3.201, -4.584, -7.309], [-4.782, -3.397, -7.259], [-1.618, -3.397, -7.261], [-3.198, -9.054, -7.235], [-8.001, -7.931, -7.196], [-4.808, -7.936, -7.201], [-6.404, -4.475, -7.199], [-6.406, -9.058, -7.139], [-8.011, -6.786, -5.604], [-6.407, -1.135, -5.628], [-4.802, -6.788, -5.607], [-3.202, -1.143, -5.586], [-4.798, -2.275, -5.62], [-6.406, -5.645, -5.614], [-1.608, -2.275, -5.621], [-3.203, -5.654, -5.634], [-6.409, -4.532, -4.006], [-8.012, -7.931, -4.006], [-3.205, -4.532, -4.006], [-4.807, -7.931, -4.006], [-3.205, 0.0, -4.006], [-4.807, -3.399, -4.006], [0.0, 0.0, -4.006], [-1.602, -3.399, -4.006], [-4.807, -2.266, -2.403], [-6.409, -5.665, -2.403], [-1.602, -2.266, -2.403], [-3.205, -5.665, -2.403], [-4.807, -6.798, -2.403], [-3.205, -1.133, -2.403], [-8.012, -6.798, -2.403], [-6.409, -1.133, -2.403], [-3.205, 0.0, -0.801], [-4.807, -3.399, -0.801], [0.0, 0.0, -0.801], [-1.602, -3.399, -0.801], [-3.205, -4.532, -0.801], [-4.807, -7.931, -0.801], [-6.409, -4.532, -0.801], [-8.012, -7.931, -0.801], [-4.807, -6.798, 0.801], [-3.205, -1.133, 0.801], [-8.012, -6.798, 0.801], [-6.409, -1.133, 0.801], [-1.602, -2.266, 0.801], [-3.205, -5.665, 0.801], [-4.807, -2.266, 0.801], [-6.409, -5.665, 0.801], [-3.205, -4.532, 2.403], [-4.807, -7.931, 2.403], [-6.409, -4.532, 2.403], [-8.012, -7.931, 2.403], [0.0, 0.0, 2.403], [-1.602, -3.399, 2.403], [-3.205, 0.0, 2.403], [-4.807, -3.399, 2.403], [-1.602, -2.266, 4.006], [-3.205, -5.665, 4.006], [-4.807, -2.266, 4.006], [-6.409, -5.665, 4.006], [-8.012, -6.798, 4.006], [-6.409, -1.133, 4.006], [-4.807, -6.798, 4.006], [-3.205, -1.133, 4.006], [-0.013, -0.015, 5.62], [-1.604, -3.396, 5.632], [-3.206, -0.006, 5.611], [-4.8, -3.387, 5.612], [-6.407, -4.527, 5.623], [-8.017, -7.937, 5.618], [-3.2, -4.524, 5.601], [-4.818, -7.941, 5.588], [-4.806, -6.796, 7.151], [-3.215, -5.674, 7.176], [-4.797, -2.246, 7.215], [-6.426, -1.16, 7.24], [-8.014, -6.799, 7.225], [-6.417, -5.662, 7.233], [-3.184, -1.107, 7.244], [-1.635, -2.316, 7.289], [-4.7, -7.856, 8.774], [-9.558, -9.029, 8.804], [-4.847, -3.403, 8.791], [-7.99, -7.885, 8.836], [-3.365, -4.68, 8.845], [-6.44, -4.534, 8.871], [-6.387, -8.973, 8.844], [-1.704, -3.515, 8.964], [-4.057, -6.191, 10.193], [-6.429, -1.143, 10.391], [-4.826, -2.228, 10.333], [-1.664, -2.241, 10.483], [-3.241, -1.102, 10.409], [-6.141, -5.558, 10.536], [-5.263, -3.67, 12.131], [-6.604, -8.394, 12.29], [-1.489, -2.812, 12.788], [0.147, 0.211, 12.602], [-4.669, -5.748, 14.131], [-4.301, -1.432, 13.998], [-8.253, -5.473, 13.925], [-8.256, -7.613, 17.11], [-5.051, -4.577, 16.752], [-1.85, -1.598, 16.98], [-4.739, -1.546, 17.142], [-4.731, -7.597, 17.054], [-1.53, -4.61, 16.686], [-5.095, -1.626, 20.083], [-5.084, -7.654, 19.98], [-1.899, -4.633, 20.162], [-4.793, -4.603, 20.195], [-1.57, -1.599, 19.882], [-7.978, -7.617, 19.992], [-5.128, -4.634, 23.09], [-1.922, -1.606, 23.39], [-8.359, -7.656, 23.444], [-4.831, -7.638, 23.414], [-8.01, -4.61, 23.053], [-4.815, -1.586, 23.436]]}, "structure_relaxed_in_r2scan": {"lattice_angstrom": [[-6.409, 0.0, 0.0], [-3.205, -9.064, 0.0], [2.508, 3.529, 38.917]], "species": ["Sb", "Sb", "Sb", "Sb", "Sb", "Sb", "Sb", "P", "P", "B", "B", "P", "B", "B", "P", "B", "P", "P", "B", "P", "P", "B", "B", "B", "P", "B", "P", "B", "P", "B", "P", "B", "P", "B", "P", "B", "P", "B", "P", "B", "P", "B", "P", "B", "P", "B", "P", "B", "P", "B", "P", "B", "P", "B", "P", "B", "P", "B", "P", "B", "P", "B", "P", "B", "P", "B", "P", "B", "P", "B", "P", "B", "P", "B", "P", "B", "P", "B", "P", "B", "P", "B", "P", "B", "P", "B", "P", "B", "P", "B", "P", "B", "P", "P", "B", "P", "B", "P", "P", "B", "B", "B", "P", "P", "P", "B", "B", "P", "P", "Sb", "Sb", "Sb", "Sb", "Sb", "Sb", "Sb", "Sb", "Sb", "Sb", "Sb", "Sb", "Sb", "Sb", "Sb", "Sb", "Sb", "Sb", "Sb", "Sb", "Sb", "Sb", "Sb", "Sb", "Sb"], "cartesian_positions_angstrom": [[-7.698, -5.672, -12.547], [-4.692, -5.639, -12.56], [-1.312, -0.734, -12.477], [-4.738, -0.766, -12.437], [-4.563, -3.219, -10.875], [-1.658, -3.229, -10.906], [-6.826, -8.098, -10.387], [-3.17, -5.723, -8.967], [-6.402, -1.039, -8.907], [-1.57, -2.146, -8.77], [-4.837, -2.177, -8.736], [-3.228, -1.084, -8.77], [-4.822, -6.626, -8.611], [-7.947, -6.805, -8.75], [-6.414, -5.589, -8.865], [-3.204, -4.567, -7.279], [-4.799, -3.418, -7.244], [-1.616, -3.399, -7.261], [-3.193, -9.05, -7.217], [-8.007, -7.92, -7.183], [-4.803, -7.942, -7.215], [-6.415, -4.508, -7.215], [-6.415, -9.051, -7.148], [-8.016, -6.786, -5.594], [-6.408, -1.138, -5.628], [-4.806, -6.784, -5.606], [-3.202, -1.144, -5.59], [-4.801, -2.274, -5.619], [-6.412, -5.65, -5.615], [-1.606, -2.274, -5.622], [-3.204, -5.656, -5.628], [-6.409, -4.532, -4.006], [-8.012, -7.931, -4.006], [-3.205, -4.532, -4.006], [-4.807, -7.931, -4.006], [-3.205, 0.0, -4.006], [-4.807, -3.399, -4.006], [0.0, 0.0, -4.006], [-1.602, -3.399, -4.006], [-4.807, -2.266, -2.403], [-6.409, -5.665, -2.403], [-1.602, -2.266, -2.403], [-3.205, -5.665, -2.403], [-4.807, -6.798, -2.403], [-3.205, -1.133, -2.403], [-8.012, -6.798, -2.403], [-6.409, -1.133, -2.403], [-3.205, 0.0, -0.801], [-4.807, -3.399, -0.801], [0.0, 0.0, -0.801], [-1.602, -3.399, -0.801], [-3.205, -4.532, -0.801], [-4.807, -7.931, -0.801], [-6.409, -4.532, -0.801], [-8.012, -7.931, -0.801], [-4.807, -6.798, 0.801], [-3.205, -1.133, 0.801], [-8.012, -6.798, 0.801], [-6.409, -1.133, 0.801], [-1.602, -2.266, 0.801], [-3.205, -5.665, 0.801], [-4.807, -2.266, 0.801], [-6.409, -5.665, 0.801], [-3.205, -4.532, 2.403], [-4.807, -7.931, 2.403], [-6.409, -4.532, 2.403], [-8.012, -7.931, 2.403], [0.0, 0.0, 2.403], [-1.602, -3.399, 2.403], [-3.205, 0.0, 2.403], [-4.807, -3.399, 2.403], [-1.602, -2.266, 4.006], [-3.205, -5.665, 4.006], [-4.807, -2.266, 4.006], [-6.409, -5.665, 4.006], [-8.012, -6.798, 4.006], [-6.409, -1.133, 4.006], [-4.807, -6.798, 4.006], [-3.205, -1.133, 4.006], [-0.007, -0.01, 5.614], [-1.603, -3.39, 5.63], [-3.202, -0.004, 5.615], [-4.798, -3.385, 5.609], [-6.407, -4.52, 5.619], [-8.012, -7.933, 5.62], [-3.198, -4.52, 5.596], [-4.812, -7.94, 5.586], [-4.806, -6.79, 7.145], [-3.214, -5.668, 7.169], [-4.793, -2.247, 7.216], [-6.417, -1.156, 7.225], [-8.008, -6.797, 7.225], [-6.416, -5.656, 7.224], [-3.179, -1.111, 7.246], [-1.626, -2.314, 7.286], [-4.689, -7.865, 8.752], [-9.558, -9.037, 8.786], [-4.845, -3.392, 8.796], [-7.979, -7.87, 8.86], [-3.359, -4.67, 8.844], [-6.43, -4.531, 8.865], [-6.371, -8.975, 8.859], [-1.69, -3.512, 8.946], [-4.032, -6.184, 10.177], [-6.434, -1.126, 10.367], [-4.839, -2.221, 10.367], [-1.643, -2.265, 10.478], [-3.222, -1.126, 10.413], [-6.124, -5.574, 10.514], [-5.167, -3.688, 12.121], [-6.47, -8.469, 12.368], [-1.473, -2.96, 12.748], [0.157, 0.477, 12.423], [-4.636, -5.812, 14.466], [-4.552, -1.344, 14.012], [-8.123, -5.587, 14.049], [-7.978, -7.249, 17.298], [-4.922, -4.248, 16.944], [-1.61, -1.216, 17.055], [-4.586, -1.262, 16.983], [-4.527, -7.332, 17.092], [-1.419, -4.363, 16.714], [-4.99, -1.18, 20.217], [-4.996, -7.237, 20.427], [-1.904, -4.202, 20.322], [-4.843, -4.246, 20.388], [-1.531, -1.237, 19.973], [-7.95, -7.278, 20.184], [-5.183, -4.118, 23.36], [-2.101, -1.087, 23.606], [-8.44, -7.104, 23.66], [-4.968, -7.218, 23.378], [-8.105, -4.167, 23.222], [-5.069, -1.163, 23.468]]}}], "notes_on_the_results": {"notes": ["the search could add or remove atoms at the chemical potentials given, as if from a reservoir, and the interface energy includes what that gained; had the two crystals been their only source, with pure elements left over, the same cells would give 1.65 J/m², or less if those elements reacted in turn"]}, "run_times": ["structure search with the learned potential PET-MAD, 3 runs (122 to 145 atoms): 673 to 910 s each on 16 vCPUs (AMD EPYC).", "r²SCAN relaxation in our DFT code, 3 runs (122 to 145 atoms): 81 to 279 s each on 16 vCPUs (AMD EPYC).", "r²SCAN single point in our DFT code (122 atoms): 182 s on 16 vCPUs (AMD EPYC).", "r²SCAN single point in our DFT code, 2 runs (134 to 145 atoms): 97 to 299 s each on 16 vCPUs (AMD EPYC, Intel Xeon)."]}